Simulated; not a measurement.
{"formula": "La2NiAu3Ge4", "space_group": "P-4m2", "property": "relaxed structure and formation energy", "method": {"name": "r²SCAN", "program": "our DFT code", "known_error": "On alloys and other crystals with few anions or none in our tests, it missed measured formation enthalpies by 0.05 eV per atom and volumes by 1.5% on average. Its competing phases and elements may have used any of our builds. Put on one zero, their energies agreed within 0.13 meV per atom in nine of ten, but about one magnetic run in fifty ended in another state."}, "notes": ["A learned potential took the relaxation's first steps, and DFT finished it. No distortion of lower symmetry was looked for, except any that an order of spins or orbitals brings, so the crystal may be unstable against one.", "The values with spin–orbit coupling rest on a further run, with no atom moved. All the others leave it out. In our tests on six compounds, our DFT code and VASP differed by 0.01 eV per atom on average in the coupling's effect on the formation energy.", "The hull is built from a list of measured and predicted phases of these elements, in the same method. Most of those were relaxed by a learned potential and then loosely by DFT, which in a few left the potential's cell as it was.", "In our tests the cohesive energies of 22 transition metals missed by 0.4 eV per atom on average, and a compound carries its elements' errors in proportion.", "The states at the Fermi level are averaged over about 0.1 eV.", "A label such as Au1 counts that element's sites, in the structure's order.", "The formation energy is relative to double hcp La, ferromagnetic fcc Ni, fcc Au and diamond Ge.", "Our list of phases has no other structure of this formula, so none was compared."], "values": {"formation_energy_eV_per_atom": -0.62, "energy_above_hull_meV_per_atom": 63, "cohesive_energy_eV_per_atom": 4.45, "band_gap_eV": 0.0, "states_at_fermi_level_per_eV_per_atom": 0.45, "unenhanced_sommerfeld_coefficient_mJ_per_K2_per_mol_of_atoms": 1.06, "density_g_per_cm3": 10.01, "volume_Å3_per_atom": 20.2, "magnetic_order": "none", "formation_energy_with_spin_orbit_eV_per_atom": -0.642, "band_gap_with_spin_orbit_eV": 0.0, "states_at_fermi_level_with_spin_orbit_per_eV_per_atom": 0.46, "dimensions_of_bonding": 3, "is_polar": false, "nearest_neighbours_Å": {"Au–Ge": 2.53, "Ni–Ge": 2.53, "La–Ni": 3.33}, "neighbours": {"La": "2 Ni at 3.33 Å, 6 Au (2 at 3.33 and 4 at 3.36 Å) and 8 Ge (4 at 3.33 and 4 at 3.52 Å) [1 more Ge at 3.79 Å]", "Ni": "4 Ge at 2.53 Å, 4 Au at 3.10 Å and 4 La at 3.33 Å", "Au1": "4 Ge at 2.53 Å, 4 Ni at 3.10 Å and 4 La at 3.33 Å", "Au2": "5 Ge (1 at 2.54 and 4 at 2.63 Å) and 4 La at 3.36 Å", "Ge1 and Ge2": "4 Au at 2.63 Å, 4 Ge at 3.10 Å and 4 La at 3.52 Å [distorted cuboctahedron]", "Ge3": "2 Ni at 2.53 Å, 3 Au (2 at 2.53 and 1 at 2.54 Å) and 4 La at 3.33 Å [1 more La at 3.79 Å]"}, "lowest_mixture_of_other_formulas": [{"formula": "LaAu2Ge2", "space_group": "I4/mmm", "share_of_atoms": 0.5, "formation_energy_eV_per_atom": -0.643, "structure_is_by_analogy": true}, {"formula": "LaNiAuGe2", "space_group": "P4/nmm", "share_of_atoms": 0.5, "formation_energy_eV_per_atom": -0.725, "structure_is_by_analogy": true}], "energy_above_that_mixture_meV_per_atom": 63}, "structure": {"cell": {"a": 4.38, "c": 10.525}, "sites": [["La", "2g", 0, 0.5, 0.2385], ["Ni", "1a", 0, 0, 0], ["Au", "1b", 0.5, 0.5, 0], ["Au", "2g", 0, 0.5, 0.6375], ["Ge", "1c", 0.5, 0.5, 0.5], ["Ge", "1d", 0, 0, 0.5], ["Ge", "2g", 0, 0.5, 0.8789]], "relaxed_in": "r²SCAN", "before_relaxation": {"source": "a calculated one from the Alexandria database", "space_group": "P-4m2", "cell": {"a": 4.382, "c": 10.778}, "sites": [["La", "2g", 0, 0.5, 0.2352], ["Ni", "1a", 0, 0, 0], ["Au", "1b", 0.5, 0.5, 0], ["Au", "2g", 0, 0.5, 0.641], ["Ge", "1c", 0.5, 0.5, 0.5], ["Ge", "1d", 0, 0, 0.5], ["Ge", "2g", 0, 0.5, 0.8779]]}}, "notes_on_the_results": {"notes": ["No lower state came from starting with parallel or opposed spins."]}, "run_times": {"relaxation_and_ground_state": ["The learned potential PET-OMat, first guess at the structure, which DFT may not use (10 atoms): 13 s on 4 vCPUs (AMD EPYC).", "Our DFT code, r²SCAN single point, 9 runs (10 atoms): from 13 s (196 k-points, light settings) to 31 s (432 k-points) on 4 vCPUs (AMD EPYC), summing to 3.1 min.", "Our DFT code, r²SCAN single point, 3 runs (20 atoms, spin-polarised, light settings): from 22 s (100 k-points) to 36 s (128 k-points) on 16 vCPUs (AMD EPYC), summing to 84 s.", "Our DFT code, r²SCAN relaxation, 2 runs (10 atoms): 12 s (196 k-points, 6 steps) and 20 s (432 k-points, 4 steps) on 16 vCPUs (AMD EPYC).", "Our DFT code, r²SCAN single point with band energies (10 atoms, 256 k-points, bands at 115 k-points): 16 s on 16 vCPUs (AMD EPYC).", "Our DFT code, r²SCAN single point with density of states (10 atoms, 147 k-points, 1,176-point k-mesh for the density of states): 14 s on 16 vCPUs (AMD EPYC).", "Our DFT code, r²SCAN+SOC single point with density of states (10 atoms, 147 k-points, 1,176-point k-mesh for the density of states): 42 s on 16 vCPUs (AMD EPYC).", "Together these used 63 vCPU-minutes."]}}